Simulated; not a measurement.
{"formula": "C14H16O8S", "space_group": "P2_1", "property": "electric field gradients and quadrupole couplings", "method": {"name": "r²SCAN+rVV10", "program": "dft", "known_error": "In our tests on 74 crystals, 83 quadrupole couplings of various elements lay typically 10% from the measured ones, and within 25% four times in five, though small ones can be far off."}, "notes": ["The gradients are for atoms at rest. Vzz is the tensor's principal value of largest size. A coupling is the size of eQVzz/h, for the isotope's tabulated quadrupole moment Q (Stone, IAEA, INDC(NDS)-0833, 2021). A site's number counts its element's sites in the structure's order.", "Our tests had no ²H. Where water or a CH₃, NH₃ or NH₄ group turns, a measured coupling is an average, and can be far smaller.", "The remaining notes are on the crystal's structure and ground state.", "In a crystal of molecules, the gap in r²SCAN+rVV10 was typically 35 to 45% narrower than by G₀W₀ in our tests."], "caution": "Some of these results are doubtful; see the notes after them.", "values": {"sites": {"C1": {"Vzz_1e21_V_per_m2": 2.89, "asymmetry": 0.03}, "C2": {"Vzz_1e21_V_per_m2": 0.69, "asymmetry": 0.7}, "C3": {"Vzz_1e21_V_per_m2": 3.33, "asymmetry": 0.96}, "C4": {"Vzz_1e21_V_per_m2": 3.26, "asymmetry": 0.23}, "C5": {"Vzz_1e21_V_per_m2": 4.5, "asymmetry": 0.37}, "C6": {"Vzz_1e21_V_per_m2": 3.52, "asymmetry": 0.22}, "C7": {"Vzz_1e21_V_per_m2": 2.76, "asymmetry": 0.63}, "C8": {"Vzz_1e21_V_per_m2": 1.08, "asymmetry": 0.11}, "C9": {"Vzz_1e21_V_per_m2": -3.67, "asymmetry": 0.82}, "C10": {"Vzz_1e21_V_per_m2": -2.16, "asymmetry": 0.35}, "C11": {"Vzz_1e21_V_per_m2": 2.84, "asymmetry": 0.02}, "C12": {"Vzz_1e21_V_per_m2": 4.4, "asymmetry": 0.26}, "C13": {"Vzz_1e21_V_per_m2": 5.12, "asymmetry": 0.07}, "C14": {"Vzz_1e21_V_per_m2": 3.03, "asymmetry": 0.2}, "H1": {"Vzz_1e21_V_per_m2": 2.84, "asymmetry": 0.05, "isotope": "2H", "quadrupole_coupling_size_MHz": 0.196, "highest_NQR_line_MHz": 0.15}, "H2": {"Vzz_1e21_V_per_m2": 3.96, "asymmetry": 0.15, "isotope": "2H", "quadrupole_coupling_size_MHz": 0.274, "highest_NQR_line_MHz": 0.216}, "H3": {"Vzz_1e21_V_per_m2": 2.84, "asymmetry": 0.05, "isotope": "2H", "quadrupole_coupling_size_MHz": 0.196, "highest_NQR_line_MHz": 0.15}, "H4": {"Vzz_1e21_V_per_m2": 2.77, "asymmetry": 0.02, "isotope": "2H", "quadrupole_coupling_size_MHz": 0.191, "highest_NQR_line_MHz": 0.144}, "H5": {"Vzz_1e21_V_per_m2": 2.76, "asymmetry": 0.03, "isotope": "2H", "quadrupole_coupling_size_MHz": 0.191, "highest_NQR_line_MHz": 0.144}, "H6": {"Vzz_1e21_V_per_m2": 2.79, "asymmetry": 0.03, "isotope": "2H", "quadrupole_coupling_size_MHz": 0.193, "highest_NQR_line_MHz": 0.146}, "H7": {"Vzz_1e21_V_per_m2": 2.8, "asymmetry": 0.03, "isotope": "2H", "quadrupole_coupling_size_MHz": 0.193, "highest_NQR_line_MHz": 0.147}, "H8": {"Vzz_1e21_V_per_m2": 2.56, "asymmetry": 0.06, "isotope": "2H", "quadrupole_coupling_size_MHz": 0.177, "highest_NQR_line_MHz": 0.135}, "H9": {"Vzz_1e21_V_per_m2": 2.67, "asymmetry": 0.05, "isotope": "2H", "quadrupole_coupling_size_MHz": 0.184, "highest_NQR_line_MHz": 0.141}, "H10": {"Vzz_1e21_V_per_m2": 2.81, "asymmetry": 0.1, "isotope": "2H", "quadrupole_coupling_size_MHz": 0.194, "highest_NQR_line_MHz": 0.15}, "H11": {"Vzz_1e21_V_per_m2": 2.8, "asymmetry": 0.07, "isotope": "2H", "quadrupole_coupling_size_MHz": 0.193, "highest_NQR_line_MHz": 0.148}, "H12": {"Vzz_1e21_V_per_m2": 2.88, "asymmetry": 0.06, "isotope": "2H", "quadrupole_coupling_size_MHz": 0.199, "highest_NQR_line_MHz": 0.152}, "H13": {"Vzz_1e21_V_per_m2": 2.75, "asymmetry": 0.03, "isotope": "2H", "quadrupole_coupling_size_MHz": 0.19, "highest_NQR_line_MHz": 0.144}, "H14": {"Vzz_1e21_V_per_m2": 2.7, "asymmetry": 0.09, "isotope": "2H", "quadrupole_coupling_size_MHz": 0.186, "highest_NQR_line_MHz": 0.144}, "H15": {"Vzz_1e21_V_per_m2": 2.72, "asymmetry": 0.09, "isotope": "2H", "quadrupole_coupling_size_MHz": 0.188, "highest_NQR_line_MHz": 0.145}, "H16": {"Vzz_1e21_V_per_m2": 2.44, "asymmetry": 0.08, "isotope": "2H", "quadrupole_coupling_size_MHz": 0.169, "highest_NQR_line_MHz": 0.13}, "O1": {"Vzz_1e21_V_per_m2": -17.1, "asymmetry": 0.93, "Vzz_axis": "at 89° to the line to its nearest atom, an H", "isotope": "17O", "quadrupole_coupling_size_MHz": 10.6, "highest_NQR_line_MHz": 2.83}, "O2": {"Vzz_1e21_V_per_m2": 15.6, "asymmetry": 0.41, "Vzz_axis": "at 34° to its shortest bond (to C)", "isotope": "17O", "quadrupole_coupling_size_MHz": 9.63, "highest_NQR_line_MHz": 2.8}, "O3": {"Vzz_1e21_V_per_m2": 14.8, "asymmetry": 0.55, "Vzz_axis": "at 37° to its shortest bond (to C)", "isotope": "17O", "quadrupole_coupling_size_MHz": 9.17, "highest_NQR_line_MHz": 2.61}, "O4": {"Vzz_1e21_V_per_m2": 11.2, "asymmetry": 0.2, "Vzz_axis": "towards a neighbouring S", "isotope": "17O", "quadrupole_coupling_size_MHz": 6.96, "highest_NQR_line_MHz": 2.07}, "O5": {"Vzz_1e21_V_per_m2": -14.3, "asymmetry": 0.05, "Vzz_axis": "at 89° to its shortest bond (to C)", "isotope": "17O", "quadrupole_coupling_size_MHz": 8.88, "highest_NQR_line_MHz": 2.66}, "O6": {"Vzz_1e21_V_per_m2": -14.7, "asymmetry": 0.08, "Vzz_axis": "at 89° to its shortest bond (to C)", "isotope": "17O", "quadrupole_coupling_size_MHz": 9.1, "highest_NQR_line_MHz": 2.73}, "O7": {"Vzz_1e21_V_per_m2": 17.4, "asymmetry": 0.79, "Vzz_axis": "at 29° to its shortest bond (to C)", "isotope": "17O", "quadrupole_coupling_size_MHz": 10.8, "highest_NQR_line_MHz": 2.95}, "O8": {"Vzz_1e21_V_per_m2": 11.8, "asymmetry": 0.13, "Vzz_axis": "towards a neighbouring S", "isotope": "17O", "quadrupole_coupling_size_MHz": 7.3, "highest_NQR_line_MHz": 2.18}, "S": {"Vzz_1e21_V_per_m2": 8.17, "asymmetry": 0.05, "isotope": "33S", "quadrupole_coupling_size_MHz": 13.7, "highest_NQR_line_MHz": 6.86}}}, "structure": {"cell": {"a": 5.319, "b": 10.854, "c": 12.792, "beta": 101.14}, "sites": [["C", "2a", 0.0312, 0, 0.1579], ["C", "2a", 0.0396, 0.1592, 0.0162], ["C", "2a", 0.1307, 0.8898, 0.6549], ["C", "2a", 0.1183, 0.8921, 0.2108], ["C", "2a", 0.1371, 0.384, 0.4113], ["C", "2a", 0.1415, 0.0448, 0.0748], ["C", "2a", 0.1704, 0.264, 0.4777], ["C", "2a", 0.2698, 0.156, 0.4237], ["C", "2a", 0.2774, 0.4429, 0.5861], ["C", "2a", 0.32, 0.8292, 0.1803], ["C", "2a", 0.3447, 0.9798, 0.0461], ["C", "2a", 0.3564, 0.3094, 0.5774], ["C", "2a", 0.399, 0.8021, 0.8038], ["C", "2a", 0.4354, 0.8724, 0.0987], ["H", "2a", 0.0285, 0.8556, 0.2733], ["H", "2a", 0.0685, 0.6614, 0.4615], ["H", "2a", 0.1278, 0.5484, 0.819], ["H", "2a", 0.0873, 0.2415, 0.0657], ["H", "2a", 0.1148, 0.1702, 0.9433], ["H", "2a", 0.169, 0.6556, 0.0056], ["H", "2a", 0.1361, 0.1318, 0.3509], ["H", "2a", 0.2838, 0.3941, 0.363], ["H", "2a", 0.2916, 0.0769, 0.4776], ["H", "2a", 0.3713, 0.763, 0.8789], ["H", "2a", 0.4292, 0.0134, 0.9809], ["H", "2a", 0.4072, 0.322, 0.9235], ["H", "2a", 0.4567, 0.1777, 0.4054], ["H", "2a", 0.4998, 0.8898, 0.8163], ["H", "2a", 0.5016, 0.737, 0.7624], ["H", "2a", 0.4448, 0.8053, 0.4344], ["O", "2a", 0.0709, 0.7418, 0.4946], ["O", "2a", 0.1443, 0.8207, 0.742], ["O", "2a", 0.1661, 0.483, 0.488], ["O", "2a", 0.2484, 0.6449, 0.3022], ["O", "2a", 0.3072, 0.9442, 0.6296], ["O", "2a", 0.3035, 0.5072, 0.6636], ["O", "2a", 0.3202, 0.2401, 0.6679], ["O", "2a", 0.4507, 0.1181, 0.8234], ["S", "2a", 0.4356, 0.6938, 0.2466]], "relaxed_in": "r²SCAN+rVV10", "starting_structure": "a measured one from the Crystallography Open Database"}, "ground_state": {"method": "r²SCAN+rVV10", "program": "dft", "energy_above_hull_meV_per_atom": 237, "magnetic_order": "none"}, "notes_on_the_results": {"notes": ["By Löwdin's projections, O1's p orbital along the axis of Vzz holds 1.92 electrons, and the two across it 1.50 each on average; O2's p orbital along the axis of Vzz holds 1.27 electrons, and the two across it 1.71 each on average; O7's p orbital along the axis of Vzz holds 1.29 electrons, and the two across it 1.76 each on average. These counts move charge from anions to cations, so they compare only between sites with like neighbours, and to about 0.03 electron. In our tests such counts followed large changes of a gradient, but not always those of about 10%.", "Where the asymmetry is near 1, Vzz's sign and axis say little.", "The remaining notes are on the crystal's structure and ground state.", "Its volume ends 6% smaller than in the measured structure from which it began. The calculation leaves out thermal and zero-point expansion."]}, "run_times": {"this_property": ["r²SCAN+rVV10 single point with electric field gradients (78 atoms, 56 k-points): 51 s on 16 vCPUs (Intel Xeon).", "r²SCAN+rVV10 single point (78 atoms, 56 k-points): 79 s on 16 vCPUs (Intel Xeon).", "Together these used 35 vCPU-minutes."]}}